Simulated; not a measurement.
{"step": "CH2C* → CHC* + H*", "face": "CoAl(110)", "about": "Part of a network of reactions for the thermal atomic layer deposition of CoAl on itself. The slab was cut from the crystal at rev-vdW-DF2's lattice (a = 2.839 Å), and is 6.2 Å thick, with its lowest 50% of atoms held and Al and Co outermost. It's the face that NiAl and RhAl have lowest in rev-vdW-DF2, and its surface energy is 5% above that of CoAl's own lowest, (210), at the middle of the film's range of chemical potentials. In rev-vdW-DF2's tests of this slab with Cl, CO and an adatom, a finer k-mesh than the energies' moved an energy of adsorption by up to 0.02 eV (0.8%), a wider cell (where the site was the same) by 0.006 eV (0.3%), and more held layers by 0.04 eV (1.9%), where the percentages are of those energies' mean size. The clean slab has no moment in rev-vdW-DF2, but r²SCAN+rVV10 has a magnetic state that is 41 meV an atom lower, which isn't used.", "method": "Plane-wave PAW DFT in our DFT code. rev-vdW-DF2 made the structures and vibrations, from starts that learned potentials proposed, and r²SCAN+rVV10, optB88-vdW and RPBE are single points on those structures. optB88-vdW is close kin to rev-vdW-DF2, so their agreement shows little, and RPBE has no dispersion, so it binds large fragments too weakly. A star marks what is adsorbed. Each fragment is alone in its cell on a clean face, where a film that grows is crowded and rough. Energies are electronic, with no zero-point energy unless they say so. The slab is Al32Co32, with its lowest 32 atoms held, in a cell of 0.91 nm² by 22.5 Å, with a dipole correction. Its k-mesh is 2×2 shifted for structures and 3×3 shifted for energies, which are extrapolated from a Gaussian smearing of 0.2 eV. Each energy had a search for lower electronic states. rev-vdW-DF2's also tested for a magnet, and the other methods have spin only where it found one. Wavenumbers are with the slab held still, so by the reduced mass the stretch of a bond to one of its atoms is too low, by up to about half where that atom is much the lighter. Reactants and products are each at their lowest found, and apart, from runs that aren't among those timed here. Atoms count as bonded within 1.22 times the sum of their covalent radii plus 0.1 Å, and hollows of different stacking aren't told apart.", "search": "The learned potential PET-MAD began 18 scans and 40 guesses with the bonds half made, and refined the lowest, which it also tried at 24 other places. Another learned potential climbed from 32 copies of the lowest tops. DFT tried 2 of the lowest paths, and a lower one may exist. Moves between sites and conformers are taken to be faster than the step. One calculator jumped between all these structures, which is the likely cause of any warning on its trajectory's energy.", "known_errors": ["Against 15 barriers of small molecules on Ru, Rh, Ir and NiAl, derived from measurements (three are those of functionals that match molecular beams, one of them RPBE), the mean absolute error was 0.41 eV (46% of the mean size) in rev-vdW-DF2, 0.50 (55%) in r²SCAN+rVV10, 0.35 (39%) in optB88-vdW and 0.16 (18%) in RPBE. On average rev-vdW-DF2 put the 7 from the gas 0.56 eV (77%) too low, the 5 splittings on the surface 0.29 eV (31%) too low and the 3 recombinations 0.28 eV (22%) too high. In rev-vdW-DF2, 29 differences between them of over 0.2 eV (0.87 on average) were 58% off, and 86% had the right sign. So rev-vdW-DF2 missed our pass mark (0.2 eV and 25%, with differences under 50% off and 85% right in sign). RPBE met it. Trends between faces are barely tested. No measured case had a halogen, a precursor or a large ligand, or was on Mo or a silicide.", "A random 162 steps were searched again on PET-MAD alone, about three times as hard and from another seed. In rev-vdW-DF2 its top was over 0.1 eV lower (about 14% of a typical barrier) in 24, and that much higher in 11. Only 10 of the lower ones were converged saddles that lead to the products, and those were at most 0.5 eV lower.", "As a test of the program alone, VASP made r²SCAN+rVV10 single points on the same structures for 1099 steps of smaller fragments without spin. Its barriers differed from our DFT code's by a mean 0.004 eV (0.6% of their mean size), and by at most 0.03."], "outcome": "The top is a saddle that was converged on DFT's forces, with a negative curvature along its mode. DFT relaxations from its two sides gave the structures before and after it. Those could stop at 0.05 eV/Å, so either may be a shelf and no true minimum.", "top_above_the_reactants_eV": {"rev-vdW-DF2": 0.9, "r²SCAN+rVV10": 0.91, "optB88-vdW": 0.95, "RPBE": 0.97, "range": "0.07 eV, 8% of their mean size (0.05 eV without RPBE)"}, "reaction_energy_eV": {"rev-vdW-DF2": -0.02, "r²SCAN+rVV10": -0.06, "optB88-vdW": 0.0, "RPBE": 0.16, "range": "0.22 eV, of values near zero (0.06 eV without RPBE)", "signs": "differ, but only by RPBE's"}, "rates": {"about": "By transition-state theory, at kT/h over the highest in free energy of the top and the two sides, with no tunnelling, diffusion or count of equivalent paths. Where two fragments meet, a constant is per site, and is to be multiplied by both coverages. The adsorbate's atoms vibrate harmonically on a rigid slab, with imaginary modes and those under 50 cm⁻¹ raised to that, which understates the entropy of what is loosely bound.", "°C": [200, 300, 400], "forward": {"rev-vdW-DF2_zero_point_change_to_the_top_eV": -0.16, "rev-vdW-DF2_prefactor_over_the_top_at_300_°C_per_s": "1.5e+13", "log10_rate_constant_per_s": {"rev-vdW-DF2": [5.2, 6.7, 7.7], "r²SCAN+rVV10": [5.2, 6.6, 7.7], "optB88-vdW": [4.7, 6.3, 7.4], "RPBE": [4.5, 6.1, 7.2], "range": [0.7, 0.6, 0.5], "range_without_RPBE": [0.5, 0.4, 0.3]}}, "backward": {"rev-vdW-DF2_zero_point_change_to_the_top_eV": -0.02, "rev-vdW-DF2_prefactor_over_the_top_at_300_°C_per_s": "2.3e+13", "log10_rate_constant_per_s": {"rev-vdW-DF2": [3.7, 5.5, 6.7], "r²SCAN+rVV10": [3.3, 5.1, 6.4], "optB88-vdW": [3.4, 5.2, 6.5], "RPBE": [4.9, 6.4, 7.5], "range": [1.6, 1.3, 1.1], "range_without_RPBE": [0.4, 0.4, 0.3]}}}, "in_rev-vdW-DF2": {"apart": {"CH2C*": "C to 2 Al and 2 Co; C to 1 Co", "CHC*": "C to 1 Al and 2 Co (×2)", "H*": "H to 2 Co"}, "along_the_path": {"before": {"eV_against_the_top_on_the_structures_mesh": -0.89, "parting_C2–H3_Å": 1.1, "bonded": "C to 2 Al and 2 Co; C to 1 Co"}, "top": {"eV_against_the_top_on_the_structures_mesh": 0.0, "parting_C2–H3_Å": 1.48, "bonded": "C to 1 Al and 2 Co; C to 1 Co; H to 1 Co"}, "after": {"eV_against_the_top_on_the_structures_mesh": -0.68, "parting_C2–H3_Å": 2.54, "bonded": "C to 1 Al and 2 Co; C to 1 Al and 1 Co; H to 1 Al and 2 Co"}}, "at_the_top": {"bonds_to_the_slab_Å": {"C1–Co(s)": [1.78, 2.14], "C1–Al(s)": [2.22], "C2–Co(s)": [2.02], "H3–Co(s)": [1.54]}, "own_bonds_Å": {"C1–C2": 1.32, "C2–H4": 1.09}, "bader_charge_e": -0.98, "bader_charges_e": {"C1": -0.71, "C2": -0.34, "H3": -0.04, "H4": 0.12}, "work_function_eV": {"clean": 5.0, "with_it": 4.6}, "d_band_centre_of_the_bonded_atoms_when_clean_eV": -0.72, "largest_move_of_a_slab_atom_Å": 0.22, "wavenumbers_cm-1": "783i 123 231 295 343 488 524 592 1006 1512 1848 3146", "structure_Å": "C1 0.00 0.00 1.21; C2 0.41 1.10 1.82; H3 1.65 1.76 1.37; H4 0.27 1.60 2.78; Al(s) -1.39 1.25 0.01; Co(s) 1.24 1.23 -0.02; Co(s) -0.43 -1.09 -0.13"}}, "run_times": ["a search for a fragment's poses with the learned potential PET-MAD (68 atoms): 158 s on 16 vCPUs (AMD EPYC).", "a search for a step's saddles with the learned potential PET-MAD (68 atoms): 366 s on 16 vCPUs (AMD EPYC).", "rev-vdW-DF2 search for a saddle and its ends in our DFT code, with the learned potential PET-MAD choosing the steps (68 atoms): 500 s on 16 vCPUs (AMD EPYC).", "rev-vdW-DF2 relaxation of a slab in our DFT code (64 atoms): 17 s on 16 vCPUs (AMD EPYC).", "rev-vdW-DF2 single point on a slab in our DFT code, with a search for lower electronic states, 3 runs (64 to 68 atoms): 11 to 394 s each on 16 vCPUs (AMD EPYC).", "r²SCAN+rVV10 single point on a slab in our DFT code, with a search for lower electronic states, 2 runs (64 to 68 atoms): 62 to 114 s each on 16 vCPUs (AMD EPYC).", "optB88-vdW single point on a slab in our DFT code, with a search for lower electronic states, 2 runs (64 to 68 atoms): 23 to 52 s each on 16 vCPUs (AMD EPYC).", "RPBE single point on a slab in our DFT code, with a search for lower electronic states, 2 runs (64 to 68 atoms): 15 to 53 s each on 16 vCPUs (AMD EPYC, Intel Xeon).", "searches for saddles and their ends with a learned potential, and not DFT (68 atoms): 17 s on one shared H100.", "rev-vdW-DF2 force constants of an adsorbate by finite differences in our DFT code (68 atoms): 332 s on 16 vCPUs (AMD EPYC)."]}